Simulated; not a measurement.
{"formula": "ScF3", "space_group": "Pm-3m", "property": "point defect", "of": {"defect": "interstitial F"}, "method": {"name": "HSE06 supercell at one k-point, with the atoms held where r²SCAN left them after a search in PBEsol, and corrected for its size", "program": "VASP 6.6.1, with our DFT code for the band gap and the permittivities, and pydefect 0.10.1 for the correction"}, "notes": ["Charges from +1 to −1 were calculated, in a supercell of 48 atoms whose images lie 9.9 Å apart. There, at one mean-value k-point, away from Γ, VASP relaxed eight defect structures with PBEsol, and then, with r²SCAN, the best at each charge that the defect held. A relaxation stops, often at its first step in the second functional, once it is predicted to gain under 4 meV more in the first or 8 meV in the second, and that gain is counted. One that runs out of steps may have up to 50 meV left. The size correction (after Kumagai and Oba) uses a static permittivity of 7.4.", "Each charge's spin was chosen at a k-point that splits degenerate levels, and in PBEsol unless another came close there, so a higher one may be the true one. Only the nearest neighbours are listed, so longer bonds may be left out.", "The remaining notes are on the crystal's structure and ground state.", "The gap of a halide in r²SCAN is typically 25 to 35% too narrow, by our tests."], "caution": "Some of these results are doubtful; see the notes after them.", "structure": {"cell": {"a": 4.03}, "sites": [["Sc", "1a", 0, 0, 0], ["F", "3d", 0.5, 0, 0]], "relaxed_in": "r²SCAN", "starting_structure": "a calculated one from the Materials Project"}, "values": {"host_band_gap_eV": 8.8, "stable_charges": [1, 0, -1], "transition_levels": [{"charges": "+1/0", "above_valence_band_eV": 0.9, "below_conduction_band_eV": 7.9}, {"charges": "0/-1", "above_valence_band_eV": 2.48, "below_conduction_band_eV": 6.32}]}, "ground_state": {"method": "r²SCAN", "program": "our DFT code", "energy_above_hull_meV_per_atom": 0, "magnetic_order": "none"}, "notes_on_the_results": {"notes": ["VASP then ran HSE06 on three of the defect's structures and on the perfect cell, with the atoms held. Those are the states that were stable in r²SCAN or might become so, and the hybrid hasn't tested any other charge. The valence-band top is the perfect cell's highest level, moved by r²SCAN's step from its k-point to the true top, and the gap of 8.8 eV is HSE06's by our DFT code.", "As the Fermi level rises through the gap, the defect's charge goes from +1 to 0, then −1. (+1/0) lies 0.90 eV above the valence-band top and 7.90 eV below the conduction-band bottom. (0/−1) lies 2.48 eV above the valence-band top and 6.32 eV below the conduction-band bottom.", "Counting from the valence-band top, the study from r²SCAN's energies, in the same gap, has (+1/0) at 1.09 eV; (0/−1) at 2.44 eV.", "At a charge of −1, it has 2 Sc at 2.07 to 2.10 Å and 1 F at 2.33 Å, and one F atom has moved 1.2 Å away from it. At a charge of 0, with one unpaired electron and 98% of the atoms' spin on two F, it has 1 F at 1.89 Å and 2 Sc at 2.25 Å, and one F atom has moved 0.9 Å away from it. At a charge of +1, it has 2 F at 1.70 Å.", "In the study in r²SCAN, the last hole at a charge of +1 is bound hardly more deeply, if at all, than one that traps itself in the perfect crystal, which gains 1.77 eV with its self-interaction avoided. So it may belong or pass to the host, and that charge may not be stable. HSE06 often makes so wide a gap too narrow, by a few tenths of an eV or, in the widest, by over 2 eV, so levels may lie further from one edge or both than is given, and one just inside the true gap may be missed.", "The remaining notes are on the crystal's structure and ground state.", "The crystal's relaxation began in space group R32 with 4 atoms in the primitive cell, and ended within 0.03 Å of the higher symmetry of space group Pm-3m."], "on_the_method": {"known_error": "This sort of defect wasn't checked systematically, but donors' levels deeper than 0.1 eV were 0.3 eV from measured ones on average, and anion vacancies' 0.5 eV."}}, "run_times": {"this_property": ["Our DFT code, r²SCAN single point (4 atoms, 128 k-points): 5 s on 4 vCPUs (AMD EPYC).", "Our DFT code, HSE06 single point with band energies (4 atoms, 5×5×5 k-mesh, bands at 1 k-point): 17 s on 16 vCPUs (AMD EPYC).", "Our DFT code, r²SCAN single point with band energies (4 atoms, 7×7×7 k-mesh, bands at 4 k-points): 3 s on 4 vCPUs (AMD EPYC).", "Our DFT code, r²SCAN DFPT Γ-point phonons, permittivity and Born charges with their ground state (4 atoms, 128 k-points, further k-points of its own for the field's response): 9 s on 4 vCPUs (AMD EPYC).", "pydefect, finite-size charge corrections, 10 runs: 2 to 3 s each on 4 vCPUs (AMD EPYC), summing to 29 s.", "Its runs, timed or not, include those on the perfect crystal, and the semilocal search for the defect's structures."]}}